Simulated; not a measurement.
{"formula": "Sr2CuAu3Al4", "space_group": "P-4m2", "property": "plasma frequency and Fermi velocity", "method": {"name": "r²SCAN", "program": "The DFT code and BoltzTraP2 26.3.1", "known_error": "In our tests on 28 metals, its plasma frequencies missed the measured ones by 13% in the median and were mostly too high, most of all in the magnets Fe and FeSn, at 1.7 and 2.6 times the measured."}, "notes": ["BoltzTraP2 interpolated the bands from 654 irreducible k-points. The sums over the Fermi surface are at 300 K, without spin–orbit coupling. The plasma frequency is Drude's, unscreened. All electrons are taken to have one mean free path λ, which isn't calculated. Correlations that make electrons heavier are left out."], "values": {"plasma_frequency_eV": 4.85, "rms_fermi_velocity_1e5_m_per_s": 6.53, "resistivity_times_mean_free_path_1e-16_ohm_m2": 14.1, "lowest_plasma_frequency_eV": 3.52, "highest_plasma_frequency_eV": 5.39, "resistivity_times_mean_free_path_along_best_axis_1e-16_ohm_m2": 11.2, "resistivity_times_mean_free_path_along_worst_axis_1e-16_ohm_m2": 29.6}, "structure": {"cell": {"a": 4.445, "c": 10.506}, "sites": [["Sr", "2g", 0, 0.5, 0.2456], ["Cu", "1a", 0, 0, 0], ["Au", "1b", 0.5, 0.5, 0], ["Au", "2g", 0, 0.5, 0.6323], ["Al", "1c", 0.5, 0.5, 0.5], ["Al", "1d", 0, 0, 0.5], ["Al", "2g", 0, 0.5, 0.8818]], "relaxed_in": "r²SCAN", "starting_structure": "a calculated one from the Alexandria database"}, "ground_state": {"method": "r²SCAN", "program": "dft", "energy_above_hull_meV_per_atom": 31, "magnetic_order": "none"}, "notes_on_the_results": {"notes": ["The plasma frequency is 5.39 eV in the ab plane and 3.52 along c, with a root mean square of 4.85. On their own k-mesh, these sums have 0.44 states per eV and atom at the Fermi level.", "The resistivity times λ is 11.2 × 10⁻¹⁶ Ω m² in the ab plane and 29.6 along c, with a harmonic mean of 14.1."]}, "run_times": {"this_property": ["r²SCAN single point with band energies (10 atoms, 256 k-points, bands at 50 k-points): 30 s on 4 vCPUs (AMD EPYC).", "r²SCAN single point with band energies, 6 runs (10 atoms, 256 k-points): from 15 s (bands at 252 k-points) to 22 s (bands at 320 k-points) on 16 vCPUs (AMD EPYC), summing to 1.9 min.", "BoltzTraP2, band interpolation and Boltzmann transport, 4 runs (10 atoms, 8 bands): from 8 s (50 irreducible k-points) to 12 s (654 irreducible k-points) on 4 vCPUs (AMD EPYC), summing to 36 s.", "Together these used 35 vCPU-minutes."]}}